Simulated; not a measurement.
{"formula": "MnVCl6", "space_group": "P1", "property": "magnetic ground state among collinear orders", "method": {"name": "r²SCAN+U+rVV10 (U = 1.7 eV on Mn and 1 eV on V)", "program": "dft", "known_error": "On oxides and halides with a U in our tests, it told rightly whether a magnet has a net moment or is an antiferromagnet in 158 of 184, missed measured ordered moments by 0.3 μB on average, and gave an order to 10 of 11 that really have none. Its competing phases and elements may have used any of our builds. Put on one zero, their energies agreed within 0.13 meV per atom in nine of ten, but about one magnetic run in fifty ended in another state."}, "notes": ["The moments are spins alone, and a site's is that within a sphere whose radius is about 0.4 of its atom's shortest bond.", "A label such as Cl1 counts that element's sites, in the structure's order.", "In our tests on five chlorides and bromides, the gap in r²SCAN with a U was up to 1.5 eV too narrow."], "caution": "Some of these results are doubtful; see the notes after them.", "values": {"magnetic_order": "ferromagnetic", "kind_of_order_is_decided_in_this_method": true, "net_moment_μB_per_formula_unit": 6.0, "magnetisation_T": 0.38, "site_moments_μB": {"Mn": 3.87, "V": 1.67, "Cl1": -0.05, "Cl2": -0.05, "Cl5": -0.04, "Cl6": -0.05}, "list_of_orders": [{"order": "parallel spins", "energy_meV_per_magnetic_atom": 0}, {"order": "spins opposed in none of the Mn–V pairs at 3.51 Å, all at 3.54 Å and all of the Mn–Mn pairs at 6.09 Å", "energy_meV_per_magnetic_atom": 1.4}, {"order": "spins opposed in none of the Mn–V pairs at 3.51 Å, none at 3.54 Å and all of the Mn–Mn pairs at 6.09 Å", "energy_meV_per_magnetic_atom": 2.4}, {"order": "spins opposed in all of the Mn–V pairs at 3.51 Å, all at 3.54 Å and all of the Mn–Mn pairs at 6.09 Å", "energy_meV_per_magnetic_atom": 39}, {"order": "Mn opposed to V (spins opposed in all of the Mn–V pairs at 3.51 Å, all at 3.54 Å and none of the Mn–Mn pairs at 6.09 Å)", "energy_meV_per_magnetic_atom": 39}]}, "structure": {"cell": {"a": 6.037, "b": 6.03, "c": 6.094, "alpha": 79.33, "beta": 71.84, "gamma": 61.99}, "sites": [["Mn", "1a", 0, 0, 0], ["V", "1a", 0.6577, 0.6572, 1.0011], ["Cl", "1a", 0.0487, 0.3389, 0.7745], ["Cl", "1a", 0.2632, 0.9735, 0.224], ["Cl", "1a", 0.4293, 0.6837, 0.7522], ["Cl", "1a", 0.5992, 0.3436, 0.2512], ["Cl", "1a", 0.7639, 0.9852, 0.7697], ["Cl", "1a", 0.9091, 0.6844, 0.2306]], "relaxed_in": "r²SCAN+U+rVV10 (U = 1.7 eV on Mn and 1 eV on V)", "starting_structure": "a guess, made by putting other elements into another crystal's structure, and relaxing or resizing it with learned potentials"}, "ground_state": {"method": "r²SCAN+U+rVV10", "program": "dft", "energy_above_hull_meV_per_atom": 0}, "notes_on_the_results": {"notes": ["By their coarse meshes of k-points, the list's energies can be several meV off.", "This is the lowest state found from 22 collinear starts. The list's distances and energies, per Mn or V atom, are from rougher runs with fewer k-points, on the structure relaxed from parallel spins. With the two compared states relaxed and with the full k-points, the best other state lies 1.3 meV per Mn or V atom higher. The list leaves out further states, from +3.1 up.", "The electrons with a U may settle in several states, and this is the lowest that a search found in this cell."]}}